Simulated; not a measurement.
{"formula": "Y(CN2)F", "space_group": "Cmcm", "property": "phonon spectrum", "method": {"name": "harmonic phonons by finite displacements in r²SCAN", "program": "The DFT code for the forces and phonopy 4.13 for the interpolation, with our own scripts for the force constants and sums", "known_error": "In our tests of r²SCAN on insulators without moments, the highest optical frequency at Γ, without any longitudinal shift, was typically 1.3% from the measured one (91 crystals) and the entropy at 298 K 1.2% (62), with nine in ten within about 6 and 4%, but one soft polar mode was 30% too low."}, "notes": ["The force constants are from frozen waves at 12 distinct wavevectors, on a superlattice that is at least 13 Å across.", "The LO–TO splitting is from Born charges and ε∞ found by perturbation theory with r²SCAN.", "The optical frequencies at Γ are without the shift of the longitudinal modes.", "The sums over the modes are given whether or not the crystal survives to each temperature, and leave out anharmonicity and thermal expansion.", "An instability between the calculated wavevectors could be missed, as could a weak one to a uniform strain.", "The Debye temperature is that of a Debye spectrum with the same mean frequency, and can lie far from the usual one, which rests on the sound waves.", "The dispersion's lines are in the reciprocal axes of the conventional cell, and run from Γ up to the wave that doubles the primitive cell. A point with * is interpolated, which is least sure for the lowest branches, and can make a real mode imaginary. At ζ = 0 the longitudinal modes have their shift for that direction.", "Wavevectors q are in the reciprocal axes of the conventional cell. After ≡ comes the shortest equivalent one.", "The remaining notes are on the crystal's structure and ground state.", "The gap in r²SCAN is typically 20 to 30% too narrow, by our tests."], "values": {"has_imaginary_modes": false, "highest_frequency_cm-1": 2241, "optical_frequencies_at_gamma_cm-1": [132, 139, 192, 198, 220, 228, 233, 246, 249, 291, 305, 308, 315, 326, 338, 339, 372, 377, 392, 667, 668, 678, 701, 1344, 1347, 2057, 2100], "highest_longitudinal_frequency_at_gamma_cm-1": 2240, "frequencies_at_zone_boundary_cm-1": {"q = (1, 0, 0) ≡ (0, 1, 0)": [76, 84, 104, 131, 142, 144, 191, 226, 241, 265, 266, 285, 306, 307, 308, 326, 326, 326, 331, 333, 371, 438, 669, 670, 678, 696, 1338, 1345, 2104, 2241], "q = (0, 0, 1/2)": [85, 85, 86, 86, 133, 133, 231, 231, 234, 234, 273, 273, 303, 303, 312, 312, 334, 334, 374, 374, 395, 395, 668, 668, 698, 698, 1346, 1346, 2095, 2095], "q = (1/2, 1/2, 0)": [93, 123, 127, 150, 198, 223, 234, 239, 239, 240, 262, 269, 276, 307, 314, 325, 333, 337, 340, 349, 398, 431, 677, 686, 686, 696, 1341, 1342, 2061, 2102], "q = (1, 0, 1/2) ≡ (0, 1, 1/2)": [98, 98, 109, 109, 141, 141, 235, 235, 246, 246, 279, 279, 285, 285, 319, 319, 328, 328, 338, 338, 395, 395, 670, 670, 688, 688, 1342, 1342, 2174, 2174], "q = (1/2, 1/2, 1/2)": [109, 109, 137, 137, 196, 196, 236, 236, 241, 241, 252, 252, 309, 309, 326, 326, 330, 330, 356, 356, 405, 405, 682, 682, 691, 691, 1341, 1341, 2082, 2082]}, "dispersion_cm-1": {"(ζ, 0, 0)": {"ζ = 0": [0, 0, 0, 132, 139, 192, 198, 220, 228, 233, 249, 291, 305, 307, 308, 315, 338, 339, 372, 377, 392, 427, 667, 678, 695, 701, 1344, 1347, 2057, 2100], "ζ = 1/2": [112, 118, 134, 136, 204, 225, 227, 237, 246, 252, 261, 275, 275, 280, 311, 316, 322, 334, 360, 361, 410, 415, 677, 686, 687, 696, 1341, 1342, 2061, 2102], "ζ = 1": [76, 84, 104, 131, 142, 144, 191, 226, 241, 265, 266, 285, 306, 307, 308, 326, 326, 326, 331, 333, 371, 438, 669, 670, 678, 696, 1338, 1345, 2104, 2241]}, "(0, ζ, 0)": {"ζ = 0": [0, 0, 0, 132, 139, 192, 198, 220, 228, 233, 246, 291, 305, 305, 315, 326, 338, 339, 372, 377, 384, 395, 667, 668, 678, 704, 1344, 1347, 2057, 2240], "ζ = 1/2": [57, 67, 83, 128, 132, 171, 197, 229, 233, 244, 258, 288, 299, 300, 314, 326, 329, 336, 348, 350, 383, 424, 668, 669, 678, 700, 1341, 1346, 2083, 2240], "ζ = 1": [76, 84, 104, 131, 142, 144, 191, 226, 241, 265, 266, 285, 306, 307, 308, 326, 326, 326, 331, 333, 371, 438, 669, 670, 678, 696, 1338, 1345, 2104, 2241]}, "(0, 0, ζ)": {"ζ = 0": [0, 0, 0, 132, 139, 198, 209, 220, 233, 246, 249, 291, 305, 306, 308, 315, 326, 339, 372, 377, 392, 397, 667, 668, 694, 701, 1344, 1347, 2089, 2100], "ζ = 1/4*": [44, 46, 67, 118, 123, 179, 218, 226, 236, 242, 253, 294, 295, 310, 310, 312, 329, 338, 373, 376, 393, 396, 667, 668, 695, 700, 1345, 1347, 2091, 2099], "ζ = 1/2": [85, 85, 86, 86, 133, 133, 231, 231, 234, 234, 273, 273, 303, 303, 312, 312, 334, 334, 374, 374, 395, 395, 668, 668, 698, 698, 1346, 1346, 2095, 2095]}}, "density_of_states": {"bin_width_cm-1": 200, "percent_of_modes": [19, 50, 4, 13, 0, 0, 7, 0, 0, 0, 6, 0]}, "mean_frequency_cm-1": 510, "mean_frequency_by_element_cm-1": {"Y": 173, "C": 888, "N": 601, "F": 289}, "debye_temperature_of_the_mean_frequency_K": 979, "widest_gap_cm-1": 708, "branch_groups": [{"branches": 22, "range_cm-1": [0, 438], "kinetic_energy_percent": {"N": 37, "F": 27, "Y": 27}}, {"branches": 4, "range_cm-1": [667, 704], "kinetic_energy_percent": {"C": 65, "N": 35}}, {"branches": 2, "range_cm-1": [1338, 1347], "kinetic_energy_percent": {"N": 100}}, {"branches": 2, "range_cm-1": [2055, 2241], "kinetic_energy_percent": {"C": 71, "N": 29}}], "zero_point_energy_meV_per_atom": 94.9, "vibrational_free_energy_meV_per_atom": {"50 K": 95, "100 K": 94, "200 K": 86, "298 K": 71, "600 K": -8, "1000 K": -163}, "vibrational_entropy_J_per_K_mol_atoms": {"50 K": 0.8, "100 K": 3.9, "200 K": 11.3, "298 K": 17.7, "600 K": 31.4, "1000 K": 42.8}, "isochoric_heat_capacity_J_per_K_mol_atoms": {"50 K": 2.1, "100 K": 7.2, "200 K": 14.2, "298 K": 17.5, "600 K": 21.3, "1000 K": 23.2}, "isochoric_specific_heat_at_298_K_J_per_g_K": 0.59, "mean_on_site_force_constant_N_per_m": {"Y": 196, "C": 910, "N": 520, "F": 100}, "rms_displacement_along_one_axis_at_298_K_Å": {"Y": 0.073, "C": 0.077, "N": 0.085, "F": 0.09}, "rms_displacement_along_one_axis_at_0_K_Å": {"Y": 0.037, "C": 0.054, "N": 0.059, "F": 0.059}, "rms_displacement_by_axis_at_298_K_Å": {"Y": {"a": 0.061, "b": 0.083, "c": 0.073}, "C": {"a": 0.082, "b": 0.072, "c": 0.076}, "N": {"a": 0.091, "b": 0.076, "c": 0.088}, "F": {"a": 0.082, "b": 0.096, "c": 0.09}}}, "structure": {"cell": {"a": 3.49, "b": 9.076, "c": 7.433}, "sites": [["Y", "4c", 0, 0.2688, 0.25], ["C", "4a", 0, 0, 0], ["N", "8f", 0, 0.127, 0.5543], ["F", "4c", 0, 0.612, 0.25]], "relaxed_in": "r²SCAN", "starting_structure": "a calculated one from the Alexandria database"}, "ground_state": {"method": "r²SCAN", "program": "dft", "energy_above_hull_meV_per_atom": 17, "magnetic_order": "none"}, "notes_on_the_results": {"notes": ["The zone's boundary is listed only where a wave doubles the cell. The softest mode there has 69% of its kinetic energy on Y and 22% on F, and moves the atoms mostly along b. F moves furthest."]}, "run_times": {"this_property": ["r²SCAN single point, 47 runs: from 5 s (10 atoms, 128 k-points) to 23 s (20 atoms, 64 k-points) on 4 vCPUs, summing to 11 min.", "r²SCAN single point, 49 runs (40 atoms, 32 k-points): 10 to 29 s each on 16 vCPUs, summing to 13 min.", "r²SCAN DFPT permittivity and Born charges with their ground state (10 atoms, 80 k-points, further k-points of its own for the field's response): 11 s on 16 vCPUs (AMD EPYC).", "phonopy, phonon spectrum and thermal properties from given force constants (10 atoms): 3 s on 4 vCPUs (AMD EPYC).", "phonopy, phonon density of states from given force constants (10 atoms): 2 s on 4 vCPUs (AMD EPYC).", "phonopy, phonon dispersion from given force constants (10 atoms): 1 s on 4 vCPUs (AMD EPYC).", "Together these used 4.1 vCPU-hours."]}}